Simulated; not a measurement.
{"formula": "CuSb2F8", "space_group": "C2/m", "property": "altermagnetism and spin splitting", "method": {"name": "r²SCAN+U+rVV10 (U = 3 eV on Cu)", "program": "dft", "known_error": "Its classing of a given order agreed with a second analysis for all 137 antiferromagnets in our tests, so it is as sure as the calculated order and structure."}, "notes": ["The values leave out spin–orbit coupling.", "The remaining notes are on the crystal's structure and ground state.", "In our tests on five chlorides and bromides, the gap in r²SCAN with a U was up to 1.5 eV too narrow. We have tested no fluoride, whose gap may be several eV too narrow.", "r²SCAN+U+rVV10 can choose the wrong magnetic order, or give one to a crystal that really has none."], "structure": {"cell": {"a": 9.624, "b": 7.511, "c": 4.762, "beta": 106.76}, "sites": [["Cu", "2a", 0, 0, 0], ["Sb", "4i", 0.3002, 0, 0.573], ["F", "4i", 0.1164, 0, 0.7554], ["F", "4i", 0.3885, 0, 0.241], ["F", "8j", 0.1552, 0.1685, 0.2985]], "relaxed_in": "r²SCAN+U+rVV10 (U = 3 eV on Cu)", "starting_structure": "a calculated one from the Alexandria database"}, "values": {"is_altermagnet": false, "largest_spin_moment_within_a_sphere_μB": 0.78}, "ground_state": {"method": "r²SCAN+U+rVV10", "program": "dft", "energy_above_hull_meV_per_atom": 72, "magnetic_order": "antiferromagnetic"}, "notes_on_the_results": {"notes": ["In the calculated order, spins are opposed in all of the Cu–Cu pairs at 4.76 Å and in all at 6.10 Å. The real crystal's pattern can be another.", "It isn't an altermagnet, since a translation takes one spin's atoms to the other's, which makes the two spins' bands the same at every k-point. None of the orders that were searched is one."]}}